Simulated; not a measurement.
{"material": "amorphous Ti₆₈Bi₃₂ oxide", "nominal_atomic_percent": {"Bi": 11.27, "O": 64.79, "Ti": 23.94}, "how_its_cells_were_made": "The learned potential PET-MAD-S 1.6 cooled 6 melts of about 100 atoms (starting temperature 3400 to 3700 K) at 75 to 82 K/ps, with its pressure corrected to DFT's, to 45% of their starting temperature, and then to 300 K in a few ps. VASP, in r²SCAN+rVV10 without spin, then relaxed each glass's atoms and volume at 0 K. Springs kept the hot anions from pairing. So fast a quench leaves more disorder than a real glass has, and the composition may really crystallise or unmix.", "cell": "Number 5 of 5. One cell's values scatter about the glass's.", "atoms_in_the_cell": {"Bi": 12, "O": 66, "Ti": 24}, "structure": {"method": "A learned potential's quench, last relaxed in r²SCAN+rVV10 by our DFT code.", "cubic_cell_side_angstrom": 10.915, "positions_angstrom": {"Bi": [[9.22, 3.3, 3.12], [6.13, 0.99, 8.3], [3.88, 0.39, 5.63], [3.43, 6.81, 4.0], [1.53, 0.86, 8.37], [8.5, 8.37, 9.05], [6.34, 5.33, 2.46], [3.62, 5.95, 10.56], [0.23, 5.84, 1.71], [2.84, 3.72, 3.07], [3.38, 3.81, 7.22], [0.53, 6.39, 8.51]], "O": [[9.69, 0.8, 4.76], [0.25, 8.95, 9.29], [5.61, 8.51, 4.41], [7.66, 9.96, 2.07], [9.7, 9.25, 3.35], [7.48, 1.29, 0.12], [9.94, 4.5, 9.75], [8.33, 4.13, 1.27], [0.13, 0.14, 6.84], [4.51, 4.89, 3.67], [10.77, 2.99, 5.62], [1.21, 4.78, 7.3], [8.97, 4.56, 7.19], [10.87, 3.22, 1.03], [4.74, 7.89, 9.11], [4.27, 2.04, 4.04], [1.65, 1.84, 0.04], [8.61, 1.76, 7.2], [6.89, 7.99, 7.48], [6.4, 5.39, 6.61], [6.28, 4.96, 0.24], [2.25, 4.63, 4.96], [10.12, 6.09, 5.61], [9.3, 9.22, 0.26], [4.67, 1.87, 7.02], [8.5, 10.27, 8.1], [7.94, 7.32, 5.18], [2.62, 9.82, 7.07], [10.87, 2.39, 8.76], [5.61, 10.26, 6.71], [7.07, 1.18, 3.61], [4.78, 9.16, 0.89], [5.25, 2.46, 9.95], [6.96, 9.47, 10.06], [4.49, 5.2, 8.73], [4.52, 10.87, 9.3], [9.01, 6.7, 0.36], [1.58, 7.59, 6.85], [0.4, 8.23, 1.45], [2.43, 9.72, 10.82], [0.82, 1.87, 3.31], [10.47, 0.38, 10.87], [1.3, 10.71, 1.88], [4.38, 7.26, 6.69], [3.88, 1.1, 1.26], [10.05, 8.87, 6.21], [0.0, 4.58, 3.51], [2.41, 7.13, 9.12], [2.11, 1.7, 6.32], [9.6, 6.81, 2.97], [1.5, 5.09, 10.25], [0.83, 7.97, 4.47], [9.46, 0.9, 2.14], [7.89, 4.53, 4.35], [5.91, 2.88, 1.84], [7.73, 3.41, 9.47], [2.63, 2.84, 9.01], [3.53, 3.86, 0.64], [7.88, 10.11, 5.34], [2.28, 5.88, 2.41], [1.3, 10.43, 4.63], [4.93, 10.47, 2.93], [7.21, 7.57, 2.12], [2.75, 8.88, 2.78], [7.3, 6.2, 9.19], [4.82, 7.11, 2.36]], "Ti": [[0.47, 9.54, 10.89], [6.56, 8.91, 5.91], [8.07, 5.49, 5.84], [8.64, 0.07, 0.67], [9.15, 0.08, 6.64], [5.85, 6.4, 8.0], [5.76, 8.71, 2.55], [3.55, 2.33, 10.73], [0.66, 3.44, 10.19], [0.57, 1.35, 5.05], [0.98, 9.21, 3.08], [8.91, 8.18, 1.82], [5.36, 1.36, 2.81], [3.23, 8.11, 7.72], [0.38, 1.41, 1.46], [8.27, 5.24, 10.53], [0.48, 4.66, 5.49], [9.14, 3.19, 8.3], [0.93, 9.19, 6.09], [5.19, 9.37, 10.05], [3.23, 10.21, 1.46], [6.63, 3.03, 0.14], [9.7, 7.67, 4.71], [8.41, 10.89, 3.66]]}}, "density": {"method": "The volume that VASP's r²SCAN+rVV10 gave after the learned potential's quench.", "known_error": "It was 4% from the measured density (root mean square) in 45 oxide glasses and dense films.", "g_per_cm3": 6.02}, "thermal_conductivity": {"method": "Calculated by the harmonic theory of Allen and Feldman, in r²SCAN+rVV10 without spin, by our plane-wave PAW DFT code. That relaxed the cell's atoms again at its volume, to 0.003 eV/Å, and found its force constants by perturbation theory, at 500 eV and Γ. They were interpolated to 4×4×4 wavevectors, with the long-ranged forces of the Born charges. A mode's diffusivity sums its couplings to the others by the heat flux, and we gave that sum's delta function a Gaussian's standard deviation of 1.1 meV, which is four spacings of the lower half of the modes. The modes have Bose–Einstein statistics, and the structure is frozen at every temperature. Anharmonicity, the long free paths of sound waves, any electrons' heat and a film's interfaces are left out.", "known_error": "It usually reads low, and it failed its check on films. For about 55 bulk oxide glasses at room temperature, it gave a median 0.8 of the measured value, and 0.65 to 1.1 for eight in ten. About a quarter of those were measured as diffusivities, which we multiplied by our own heat capacities. For 19 oxide and nitride films the median was 0.8 too, but that range was 0.5 to 1.6, and it predicted the changes between one laboratory's films no better than assuming none. In–Zn and In–Ga–Zn oxides read 0.45 to 0.75, and no oxide of Hf or Zr could be checked. Other temperatures are nearly unchecked, and the cold values can be much lower still, as Si₃N₄'s was at 100 K.", "at_300_k_w_per_m_k": 0.884, "along_x_y_and_z_at_300_k_w_per_m_k": [0.914, 0.859, 0.879], "by_temperature_w_per_m_k": {"100 K": 0.394, "150 K": 0.578, "200 K": 0.716, "250 K": 0.814, "300 K": 0.884, "400 K": 0.972, "500 K": 1.02, "600 K": 1.05}}, "dielectric_response": {"method": "Perturbation theory in r²SCAN+rVV10 by our DFT code, on a shifted 2×2×2 mesh, with the ions' part from the harmonic modes at Γ. One soft mode can dominate that part in a cell.", "known_error": "These weren't themselves checked against measurements. In 356 oxide cells both constants were a median 2% above those of a method in VASP, whose static constant erred by about 25% against measured oxides. That one was 1.6 to 1.8 times too high for five of nine films with much La or Zr, and only 0.4 to 0.6 of the four highest measured constants, those of Nb₂O₅, SrTa₂O₆, LaLuO₃ and a bismuth borate.", "electronic_dielectric_constant": 5.66, "static_dielectric_constant": 34.1, "mean_born_charges_e": {"Bi": 4.6, "O": -2.73, "Ti": 5.2}}, "notes_on_the_results": {"remarks": ["One melt gave no relaxation. The relaxation stalled."]}, "run_times": ["r²SCAN+rVV10 relaxation, perturbation theory with a field and Allen–Feldman sums in our DFT code (102 atoms): 615 s on 16 vCPUs (AMD EPYC)."]}